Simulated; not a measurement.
{"formula": "TiCrNi6", "space_group": "P-6m2", "property": "orbital make-up of the electronic states", "method": {"name": "r²SCAN, with Löwdin's projections of the states", "program": "our DFT code", "known_error": "In our tests on 61 crystals, our DFT code and VASP agreed within 0.05 eV on a centre and 1 point on a share nine times in ten, but another choice of orbitals often changes a share by 10 to 60% of itself, and typically moves a centre by 0.1 eV, or by 0.3 for an early metal's d and 0.7 for a metal's p."}, "notes": ["Our DFT code projects the states on free atoms' orbitals, made orthogonal by Löwdin's method, and our own script averages over energy, so counts and shares are approximate.", "A shell's centre is the mean energy of the middle 80% of its filled states, over all its element's atoms, and its marks are the means around their 10% and 90% points. Its count includes its share of the bonds, so a formally empty shell has one too.", "Energies are from the Fermi level, and states are counted down to −12 eV, or −17 for Ti 3d and Cr 3d. A shell may have gaps between its marks, so its centre is a mean and needn't be a level. Weight in a distant band can pull a mark far out, and the centre too.", "Densities of states are of both spins, and are converged to about 5%, except beside narrow peaks and in dips. Those at the Fermi level are averaged over about 0.1 eV, so beside a steep edge they take in its tail.", "The rest of the states lies in shells that aren't named, such as most elements' outer s, or in no orbital, as between the atoms. Most metals' empty p shells aren't projected on, so their neighbours' counts and shares take in part of that weight.", "The remaining notes are on the crystal's structure and ground state.", "r²SCAN puts the magnetic metals Cr, Fe and Co too low in energy beside many of their compounds, so one that has been made can seem unstable, most of all where that element is among its competing phases.", "r²SCAN can give a metal moments that are too large, or that the real one lacks, and can choose the wrong order."], "structure": {"cell": {"a": 5.024, "c": 4.091}, "sites": [["Ti", "1a", 0, 0, 0], ["Cr", "1d", "1/3", "2/3", 0.5], ["Ni", "3j", 0.5008, 0.4992, 0], ["Ni", "3k", 0.8287, 0.1713, 0.5]], "relaxed_in": "r²SCAN", "starting_structure": "a calculated one, made by putting other elements into a structure from the Materials Project or the Crystallography Open Database and relaxing it with the learned potential PET-OMat"}, "values": {"filled_shells": {"Ti 3d": {"electrons_per_atom": 3.0, "centre_eV": -2.78, "lower_mark_eV": -4.7, "upper_mark_eV": -0.9}, "Cr 3d": {"electrons_per_atom": 5.1, "centre_eV": -2.44, "lower_mark_eV": -4.5, "upper_mark_eV": -0.4}, "Ni 3d": {"electrons_per_atom": 8.8, "centre_eV": -2.15, "lower_mark_eV": -3.9, "upper_mark_eV": -0.7}}, "states_at_the_fermi_level_per_eV_per_atom": 0.94, "mean_states_per_eV_per_atom_in_ranges_from_the_fermi_level": {"−1.5 to 0 eV": 1.65, "−0.3 to 0 eV": 0.94, "0 to 0.3 eV": 0.8, "0 to 1.5 eV": 0.8}, "shares_at_the_fermi_level_percent": {"Ni 3d": 63, "Cr 3d": 28, "Ti 3d": 2, "the rest": 7}, "states_at_the_fermi_level_per_eV_per_atom_of_its_element": {"Ti 3d": 0.17, "Cr 3d": 2.09, "Ni 3d": 0.79}}, "ground_state": {"method": "r²SCAN", "program": "our DFT code", "energy_above_hull_meV_per_atom": 34, "magnetic_order": "antiferromagnetic"}, "notes_on_the_results": {"notes": ["Within 1.5 eV of the Fermi level the density of states, per eV and atom and averaged over about 0.1 eV, is highest (2.40) at −1.10 eV. Within 1.5 eV of the Fermi level it is lowest (0.38) at +0.60 eV."]}, "run_times": {"this_property": ["Our DFT code, r²SCAN single point with density of states (16 atoms, 320 k-points, 1,800-point k-mesh for the density of states, spin-polarised): 66 s on 16 vCPUs (AMD EPYC)."]}}